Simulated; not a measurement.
{"formula": "Pd2NiGa", "space_group": "Fmmm", "property": "magnetic ground state among collinear orders", "method": {"name": "r²SCAN", "program": "dft", "known_error": "On metals of V to Ni other than oxides and halides in our tests, it told rightly whether a magnet has a net moment or is an antiferromagnet in 82 of 96, made strong magnets' net moments 14% too large on average, and gave moments to 13 of 22 that have no magnetic order. Its competing phases and elements may have used any of our builds. Put on one zero, their energies agreed within 0.13 meV per atom in nine of ten, but about one magnetic run in fifty ended in another state."}, "notes": ["The moments are spins alone, and a site's is that within a sphere whose radius is about 0.4 of its atom's shortest bond.", "A label such as Pd1 counts that element's sites, in the structure's order.", "Plain r²SCAN's moments in the antiferromagnetic metals that we tested were about right where the measured ones are large, but 1 to 2 μB too high where those are about 2 μB or less. Plain r²SCAN also gives moments, small or large, to many metals that have no magnetic order."], "caution": "Some of these results are doubtful; see the notes after them.", "structure": {"cell": {"a": 6.947, "b": 7.797, "c": 7.978}, "sites": [["Pd", "8f", 0.25, 0.25, 0.25], ["Pd", "8g", 0.2048, 0, 0], ["Ni", "8h", 0, 0.2831, 0], ["Ga", "8i", 0, 0, 0.2727]], "relaxed_in": "r²SCAN", "starting_structure": "a calculated one from the Alexandria database"}, "values": {"magnetic_order": "antiferromagnetic", "kind_of_order_is_decided_in_this_method": false, "net_moment_μB_per_formula_unit": 0.0, "site_moments_μB": {"Pd1": [0.05, -0.05], "Ni": [0.58, -0.58]}, "list_of_orders": [{"order": "the ground state's order (spins opposed in all of the Ni–Ni pairs at 3.40 Å, none at 3.50 Å and none at 4.02 Å)", "energy_meV_per_magnetic_atom": -4.2}, {"order": "parallel spins", "energy_meV_per_magnetic_atom": 0}, {"order": "spins opposed in all of the Ni–Ni pairs at 3.40 Å, none at 3.50 Å and all at 4.02 Å", "energy_meV_per_magnetic_atom": 5.1}, {"order": "spins opposed in all of the Ni–Ni pairs at 3.40 Å, half at 3.50 Å and half at 4.02 Å (0.5 μB on Ni)", "energy_meV_per_magnetic_atom": 6.8}]}, "ground_state": {"method": "r²SCAN", "program": "dft", "energy_above_hull_meV_per_atom": 94}, "notes_on_the_results": {"notes": ["By their coarse meshes of k-points, the list's energies can be several meV off.", "The magnetic order is undecided, since the lowest states are too close to rank with confidence. One of them has a net moment of 0.7 μB per formula unit, and the values are for another. Spins are opposed in all of the Ni–Ni pairs at 3.38 Å and in none at 3.51 Å. The spins form alternating (010) layers, 3.9 Å apart.", "This is the lowest state found from 13 collinear starts. The list's distances and energies, per Ni, are from rougher runs with fewer k-points, on the structure relaxed from parallel spins. With the two compared states relaxed and with the full k-points, this state lies 2.7 meV per Ni below parallel spins. The list leaves out further states, from +6.9 up."]}}